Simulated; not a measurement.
{"formula": "C7H6BFO3", "space_group": "P-1", "property": "electric field gradients and quadrupole couplings", "method": {"name": "r²SCAN+rVV10", "program": "dft", "known_error": "In our tests on 74 crystals, 83 quadrupole couplings of various elements lay typically 10% from the measured ones, and within 25% four times in five, though small ones can be far off."}, "notes": ["The gradients are for atoms at rest. Vzz is the tensor's principal value of largest size. A coupling is the size of eQVzz/h, for the isotope's tabulated quadrupole moment Q (Stone, IAEA, INDC(NDS)-0833, 2021). A site's number counts its element's sites in the structure's order.", "Our tests had no ²H. Where water or a CH₃, NH₃ or NH₄ group turns, a measured coupling is an average, and can be far smaller.", "The remaining notes are on the crystal's structure and ground state.", "In a crystal of molecules, the gap in r²SCAN+rVV10 was typically 35 to 45% narrower than by G₀W₀ in our tests."], "structure": {"cell": {"a": 6.834, "b": 7.479, "c": 7.966, "alpha": 102.57, "beta": 104.73, "gamma": 113.55}, "sites": [["C", "2i", 0.1552, 0.346, 0.1755], ["C", "2i", 0.1694, 0.273, 0.3205], ["C", "2i", 0.2071, 0.5535, 0.2166], ["C", "2i", 0.2322, 0.3954, 0.5057], ["C", "2i", 0.2372, 0.2885, 0.6386], ["C", "2i", 0.2696, 0.6806, 0.398], ["C", "2i", 0.2842, 0.6083, 0.5458], ["H", "2i", 0.1104, 0.2439, 0.0366], ["H", "2i", 0.1889, 0.1231, 0.5796], ["H", "2i", 0.2027, 0.6183, 0.1074], ["H", "2i", 0.3103, 0.8423, 0.4258], ["H", "2i", 0.393, 0.6072, 0.8888], ["H", "2i", 0.4385, 0.0684, 0.8662], ["B", "2i", 0.3655, 0.7806, 0.7423], ["O", "2i", 0.2913, 0.3645, 0.8071], ["O", "2i", 0.3792, 0.9661, 0.7402], ["O", "2i", 0.4269, 0.7543, 0.9081], ["F", "2i", 0.1234, 0.0722, 0.2793]], "relaxed_in": "r²SCAN+rVV10", "starting_structure": "a measured one from the Crystallography Open Database"}, "values": {"sites": {"C1": {"Vzz_1e21_V_per_m2": 2.64, "asymmetry": 0.25}, "C2": {"Vzz_1e21_V_per_m2": -4.74, "asymmetry": 0.6}, "C3": {"Vzz_1e21_V_per_m2": 3.84, "asymmetry": 0.08}, "C4": {"Vzz_1e21_V_per_m2": 1.6, "asymmetry": 0.28}, "C5": {"Vzz_1e21_V_per_m2": 5.4, "asymmetry": 0.37}, "C6": {"Vzz_1e21_V_per_m2": 3.25, "asymmetry": 0.09}, "C7": {"Vzz_1e21_V_per_m2": 3.86, "asymmetry": 0.57}, "H1": {"Vzz_1e21_V_per_m2": 2.82, "asymmetry": 0.07, "isotope": "2H", "quadrupole_coupling_size_MHz": 0.195, "highest_NQR_line_MHz": 0.15}, "H2": {"Vzz_1e21_V_per_m2": 2.54, "asymmetry": 0.04, "isotope": "2H", "quadrupole_coupling_size_MHz": 0.175, "highest_NQR_line_MHz": 0.133}, "H3": {"Vzz_1e21_V_per_m2": 2.82, "asymmetry": 0.04, "isotope": "2H", "quadrupole_coupling_size_MHz": 0.195, "highest_NQR_line_MHz": 0.148}, "H4": {"Vzz_1e21_V_per_m2": 2.85, "asymmetry": 0.05, "isotope": "2H", "quadrupole_coupling_size_MHz": 0.197, "highest_NQR_line_MHz": 0.15}, "H5": {"Vzz_1e21_V_per_m2": 2.76, "asymmetry": 0.11, "isotope": "2H", "quadrupole_coupling_size_MHz": 0.19, "highest_NQR_line_MHz": 0.148}, "H6": {"Vzz_1e21_V_per_m2": 3.27, "asymmetry": 0.07, "isotope": "2H", "quadrupole_coupling_size_MHz": 0.226, "highest_NQR_line_MHz": 0.173}, "B": {"Vzz_1e21_V_per_m2": 2.95, "asymmetry": 0.21, "Vzz_axis": "at 90° to its shortest bond (to O)", "isotope": "11B", "quadrupole_coupling_size_MHz": 2.89, "highest_NQR_line_MHz": 1.46}, "O1": {"Vzz_1e21_V_per_m2": -16.7, "asymmetry": 0.16, "isotope": "17O", "quadrupole_coupling_size_MHz": 10.3, "highest_NQR_line_MHz": 3.08}, "O2": {"Vzz_1e21_V_per_m2": 9.92, "asymmetry": 0.08, "isotope": "17O", "quadrupole_coupling_size_MHz": 6.14, "highest_NQR_line_MHz": 1.84}, "O3": {"Vzz_1e21_V_per_m2": 7.96, "asymmetry": 0.36, "isotope": "17O", "quadrupole_coupling_size_MHz": 4.93, "highest_NQR_line_MHz": 1.44}, "F": {"Vzz_1e21_V_per_m2": 27.2, "asymmetry": 0.2}}}, "ground_state": {"method": "r²SCAN+rVV10", "program": "dft", "energy_above_hull_meV_per_atom": 277, "magnetic_order": "none"}, "notes_on_the_results": {"notes": ["By Löwdin's projections, B's p orbital along the axis of Vzz holds 0.50 electrons, and the two across it 0.65 each on average. These counts move charge from anions to cations, so they compare only between sites with like neighbours, and to about 0.03 electron. In our tests an imbalance of under 0.2 electron followed the gradient poorly.", "The remaining notes are on the crystal's structure and ground state.", "Its volume ends 9% smaller than in the measured structure from which it began. The calculation leaves out thermal and zero-point expansion."]}, "run_times": {"this_property": ["r²SCAN+rVV10 single point with electric field gradients (36 atoms, 120 k-points): 27 s on 16 vCPUs (Intel Xeon).", "r²SCAN+rVV10 single point (36 atoms, 120 k-points): 35 s on 16 vCPUs (Intel Xeon).", "Together these used 17 vCPU-minutes."]}}